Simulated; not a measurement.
{"formula": "FeP3O11", "space_group": "C2/c", "property": "surface energy and band edges", "of": {"face": "(1 1 -1)", "termination": "O, with half a plane of O at 0.82 Å, O at 1.26 Å, P at 1.42 Å, half a plane of O at 1.60 Å, O at 2.10 Å, O at 2.30 Å and P at 2.79 Å beneath it as cut"}, "method": {"name": "r²SCAN+U (U = 2.5 eV on Fe) on a slab, with HSE06 for the band edges that are marked so", "program": "dft", "known_error": "Magnets with a gap are untested, and on ten faces of other crystals ionisation energies were on average 0.8 eV too low in r²SCAN and 0.4 eV off in HSE06, and up to 1.7 and 1.1 too low. No slab in those tests had a U."}, "notes": ["The slab was started in the crystal's magnetic order, and no other was tried at the face.", "The band edges are the crystal's own, and leave out the face's states in the gap.", "The moments are sizes, for each element's outermost atoms, however deep those lie. Each is within a sphere whose radius is about 0.4 of its atom's shortest bond, so a change in that bond at the face changes the value by that alone.", "The cut isn't flat, but goes round some atoms.", "The cut breaks 2.8 Fe–O (1.99 Å) bonds per nm², for the two new faces together.", "With a U, the d or f electrons at a face may have several states, and no other was sought.", "The slab is bare and stoichiometric. A learned potential (PET-OMat) chose its cut and starting positions, from which r²SCAN+U relaxed it, with its middle held. A reconstruction may have been missed.", "The remaining notes are on the crystal's structure and ground state.", "In our tests on oxides, the gap in r²SCAN with a U missed measured ones by 0.5 eV on average, and was about as often too wide as too narrow.", "r²SCAN+U can choose the wrong magnetic order, or give one to a crystal that really has none."], "values": {"surface_energy_J_per_m2": 0.34, "ionisation_energy_eV": 9.71, "electron_affinity_eV": 7.04, "ionisation_energy_hse06_eV": 10.8, "electron_affinity_hse06_eV": 6.75, "gap_at_face_eV": 1.59, "filled_surface_states_above_valence_top_eV": 0.98, "empty_surface_states_below_conduction_bottom_eV": 0.11, "tensile_surface_stress_averaged_over_directions_N_per_m": 0.3, "outer_atoms_move_out_from_slab_middle_A": {"O": 0.05}, "moment_within_spheres_of_topmost_atoms_μB": {"Fe": 4.0}, "their_moment_within_spheres_in_the_crystal_μB": {"Fe": 4.1}}, "structure": {"cell": {"a": 12.138, "b": 7.691, "c": 9.077, "beta": 108.86}, "sites": [["Fe", "4c", 0.25, 0.25, 0], ["P", "4e", 0, 0.6806, 0.25], ["P", "8f", 0.1651, 0.4097, 0.2941], ["O", "4e", 0, 0.1815, 0.25], ["O", "8f", 0.0775, 0.4506, 0.686], ["O", "8f", 0.0781, 0.2224, 0.8858], ["O", "8f", 0.083, 0.29, 0.3632], ["O", "8f", 0.2179, 0.3085, 0.1955], ["O", "8f", 0.241, 0.5023, 0.9379]], "relaxed_in": "r²SCAN+U (U = 2.5 eV on Fe)", "starting_structure": "a calculated one from the Alexandria database", "slab": {"atoms": 90, "thickness_A": 16.9, "surface_cell": {"a": 7.18, "b": 9.92, "gamma": 86.6}}}, "ground_state": {"method": "r²SCAN+U", "program": "dft", "energy_above_hull_meV_per_atom": 129, "magnetic_order": "antiferromagnetic"}, "run_times": {"this_property": ["The learned potential PET-OMat, first guess at the structure, which DFT may not use (30 atoms): 16 s on 4 vCPUs (AMD EPYC).", "The learned potential PET-OMat, screening and relaxations of candidate slabs, 4 runs: from 3.3 min (at most 96 atoms, 1 face) to 9.2 min (at most 96 atoms, 12 faces) on 16 vCPUs, summing to 23 min.", "r²SCAN+U relaxation in a fixed cell, 6 runs (spin-polarised, cell with vacuum): from 44 s (60 atoms, 6 k-points, 8 steps) to 5.3 min (150 atoms, 4 k-points, 7 steps) on 16 vCPUs, summing to 17 min.", "r²SCAN+U single point, 12 runs (spin-polarised): from 13 s (30 atoms, 36 k-points) to 2.4 min (150 atoms, 6 k-points, cell with vacuum) on 16 vCPUs, summing to 10 min.", "r²SCAN+U single point with band energies, 4 runs (spin-polarised): from 9 s (30 atoms, 18 k-points, bands at 1 k-point) to 4.0 min (150 atoms, 6 k-points, bands at 14 k-points, cell with vacuum) on 16 vCPUs, summing to 9.9 min.", "HSE06 single point with band energies (30 atoms, 18 k-points, bands at 3 k-points, spin-polarised): 83 s on 16 vCPUs (AMD EPYC).", "HSE06 single point, 3 runs (spin-polarised, cell with vacuum): from 1.8 min (60 atoms, 4 k-points) to 2.8 min (90 atoms, 2 k-points) on 16 vCPUs (AMD EPYC), summing to 6.8 min.", "Together these used 18 vCPU-hours.", "These runs were for 3 cuts of its faces together."]}}